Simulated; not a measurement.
{"formula": "Ti2AlN", "space_group": "P6_3/mmc", "property": "Bader charges", "method": {"name": "r²SCAN, with Bader's analysis of the density", "program": "our DFT code", "known_error": "In our tests on over 100 crystals, our DFT code's and VASP's mean charges of an element differed by 0.01 e in the median, and by about 0.3 e at most, in perchlorates, where our DFT code's match a calculation with all the electrons."}, "notes": ["A Bader charge is not an oxidation state: in a salt it's usually smaller, and in an alloy it also counts how the atoms share the space.", "Our own script averages the atoms' charges, and gives any maximum of the density on a bond between two like atoms of a non-metal or metalloid to those atoms.", "Electrons between the atoms, as in an electride, count as an atom's unless the density has a maximum there."], "values": {"mean_charges_e": {"Ti": 1.37, "Al": -0.85, "N": -1.88}, "mean_basin_volumes_Å3": {"Ti": 10.1, "Al": 20.8, "N": 11.2}}, "structure": {"cell": {"a": 2.977, "c": 13.607}, "sites": [["Ti", "4f", "1/3", "2/3", 0.5857], ["Al", "2c", "1/3", "2/3", 0.25], ["N", "2a", 0, 0, 0]], "relaxed_in": "r²SCAN", "starting_structure": "a calculated one from the Materials Project"}, "ground_state": {"method": "r²SCAN", "program": "our DFT code", "energy_above_hull_meV_per_atom": 0, "magnetic_order": "none"}, "run_times": {"this_property": ["Our DFT code, r²SCAN single point with Bader charges (8 atoms, 1,156 k-points): 19 s on 4 vCPUs (Intel Xeon)."]}}